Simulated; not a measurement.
{"material": "amorphous SiO₂/largely crystalline HfO₂ with an oxide layer of 75% B and 25% Nb", "family": "dipole layers between amorphous silica and largely crystalline hafnia", "design": {"dopant": "Nb", "codopant": "B", "share": 75}, "added_cations_1e14_per_cm2": {"B": 5.44, "Nb": 1.81}, "method": "Learned potentials made this structure. NEP89 quenched the two films, and PET-MAD relaxed them, and then, with every mass set to 25 u, melted the middle of the stack at 5000 K, held it at 3200 K for 4.5 ps, cooled it to 1400 K in 9 ps and then to 100 K, and relaxed it. r²SCAN at 500 eV (PAW, Γ point, dipole correction) then relaxed it for up to 12 steps, towards 0.12 eV/Å. Atoms tagged 0 stayed where the potentials put them, and those tagged 2 moved as one body. The undoped stacks' and crystalline oxides' values were calculated beforehand in the DFT code, with the same PAW files. A threshold shift is the vacuum step of a blank, which is the same stack with a layer of HfO₂, less this stack's.", "check_against_measurements": "This method missed its check: for six elements, differences between mean shifts were 0.32 V off, where 0.25 was allowed and predicting no change gives 0.44. That supports a large change's direction, and not its size. The other quantities are unchecked. No measured shift was compared for B. No measured shift was compared for Nb.", "limits": "There is no silicon channel, gate metal or fixed charge, and the layer was put at the interface by hand. The potentials have no explicit long-range electrostatics. PET-MAD's energies favour large dipoles more than r²SCAN's do, so it probably exaggerates differences between layers. The slab's free faces can set its gap. The melt's height is fixed by an assumed volume for each oxide, which the added thickness mostly repeats.", "note": "This is one small glass. Its step scatters from glass to glass by 0.6 to 1.2 V, depending on the layer, so only the mean of many is a prediction. A state's shares are as the DFT code divides it among the atoms, and another division would give other shares.", "zero_of_the_shifts": "The blank only adds HfO₂ to HfO₂, which should shift nothing, yet its vacuum step lies 0.26 ± 0.05 V from that of the stack with no layer, for an unknown cause. So the zero of these shifts is unsure by about that much, and those from the blank were mostly more negative than the measured ones. This layer's mean shift is negative from the blank and positive from the stack with no layer, so the calculation doesn't show which way it moves a threshold.", "threshold_shift_of_all_cells_V": {"mean": -0.099, "standard_error": 0.079, "cells": 126, "mean_from_the_stack_with_no_layer": 0.168}, "r2SCAN": {"vacuum_step_hafnia_less_silica_eV": -1.537, "slab_gap_eV": 3.946, "highest_filled_state_shares": {"O": 0.95, "Si": 0.0, "Hf": 0.05, "B": 0.0, "Nb": 0.0}, "lowest_empty_state_shares": {"O": 0.34, "Si": 0.0, "Hf": 0.11, "B": 0.01, "Nb": 0.54}, "threshold_shift_V": 0.307, "largest_force_left_eV_per_angstrom": 0.096, "dopants": {"B": {"effective_coordination_number": 3.13, "oxygen_bond_angstrom": 1.395, "share_of_its_oxygens_on_Si": 0.12, "share_of_its_oxygens_on_Hf": 0.62}, "Nb": {"effective_coordination_number": 4.54, "oxygen_bond_angstrom": 1.906, "share_of_its_oxygens_on_Si": 0.0, "share_of_its_oxygens_on_Hf": 0.8}}, "Si_O_Si_bridges": 47, "oxygens_on_one_Si": 2, "O_O_bonds": 0}, "structure_from_the_learned_potentials": {"cell_angstrom": [10.5, 10.5, 29.0], "elements": "O Si O O Si Si O O O O O Si O Si O Si O O Si O O O O Si Si O Si O Si O Si O O O Si Si O O Si O O O Si O Si O Si Si Si O O O Si Si O O O Si O O O O O O O Si O O O O O O O O O Hf Hf O O O O O O O O Hf O O O O O O O Hf O O O O O O Hf Hf O O O O Hf O Hf Hf O O O Hf Hf O O O O Hf O O O Hf O Hf O O O Hf Hf Hf O Hf O Hf O Hf Hf Hf Hf O O Hf O B Nb O Nb B O O O O B B B O O O O O O O B O", "tags": "1000001100100110001011011011110010101011100100010011000011100010000010102122111222221221122212122111122111111221111212211121222222222211112211111111111111111111111111", "positions_angstrom": [[8.367, 9.5, 9.633], [5.124, 1.172, 6.235], [5.323, 3.706, 8.573], [8.865, 1.651, 5.938], [7.66, 2.62, 6.456], [10.136, 1.412, 6.908], [0.483, 8.834, 20.015], [3.986, 0.386, 10.311], [8.237, 4.099, 6.204], [4.528, 6.225, 8.579], [0.282, 8.576, 12.233], [8.641, 9.618, 8.065], [7.549, 8.554, 5.213], [3.27, 1.208, 12.981], [2.914, 2.465, 12.008], [0.167, 6.698, 8.599], [8.772, 8.165, 7.362], [3.753, 8.69, 9.04], [2.945, 10.035, 9.424], [9.89, 0.076, 7.786], [1.297, 2.596, 9.995], [4.858, 0.968, 12.673], [0.75, 8.021, 7.802], [9.786, 7.462, 11.569], [1.139, 9.93, 11.849], [2.434, 0.303, 8.098], [7.262, 8.757, 10.569], [8.229, 7.943, 11.594], [2.299, 3.48, 10.927], [3.321, 4.268, 9.967], [5.025, 7.752, 8.623], [9.002, 6.321, 5.394], [6.111, 1.789, 10.314], [10.246, 2.674, 7.936], [9.452, 1.712, 11.916], [6.013, 2.256, 8.77], [8.209, 0.991, 12.661], [3.163, 4.462, 7.175], [10.262, 2.869, 9.53], [1.427, 4.571, 11.773], [6.304, 9.823, 11.288], [3.552, 1.296, 5.854], [1.809, 5.321, 6.873], [2.468, 10.306, 12.706], [9.44, 5.14, 6.422], [1.423, 5.681, 8.426], [2.34, 0.419, 6.489], [10.305, 4.57, 11.723], [8.935, 7.883, 5.754], [7.305, 10.165, 7.34], [1.624, 9.728, 10.312], [9.745, 3.232, 12.491], [4.047, 4.688, 8.567], [1.264, 8.144, 6.253], [5.156, 1.198, 7.872], [0.493, 4.634, 6.153], [6.267, 7.834, 9.678], [5.35, 0.615, 11.165], [9.879, 4.34, 10.147], [9.471, 5.82, 7.9], [0.996, 1.225, 6.083], [10.416, 8.448, 5.35], [9.803, 5.996, 12.304], [2.024, 6.709, 6.007], [6.22, 2.295, 5.744], [6.49, 9.203, 6.292], [7.465, 2.416, 8.061], [5.609, 8.139, 7.147], [10.285, 7.194, 10.057], [2.268, 9.375, 5.966], [9.258, 1.846, 10.305], [5.518, 10.246, 5.557], [4.434, 5.096, 23.737], [0.18, 4.835, 20.04], [6.919, 10.344, 21.97], [8.394, 3.345, 23.356], [6.176, 5.158, 18.205], [1.06, 2.682, 15.562], [1.464, 8.064, 16.56], [1.669, 3.342, 21.971], [4.436, 8.594, 23.734], [6.916, 3.346, 21.974], [9.641, 3.353, 21.769], [4.437, 1.595, 23.734], [3.203, 8.666, 19.905], [5.804, 5.096, 22.264], [4.394, 10.347, 21.777], [5.119, 3.351, 18.093], [7.572, 3.81, 18.841], [1.669, 6.842, 21.973], [1.994, 1.59, 23.784], [9.689, 1.597, 23.723], [5.495, 5.26, 20.108], [0.555, 5.092, 22.256], [9.291, 1.268, 14.712], [7.248, 8.596, 23.785], [1.994, 5.089, 23.786], [8.359, 1.45, 19.542], [5.752, 8.554, 20.142], [4.938, 6.814, 18.037], [1.793, 8.83, 18.448], [0.558, 8.591, 22.253], [4.39, 6.847, 21.778], [2.977, 4.835, 19.717], [8.208, 2.022, 16.914], [10.492, 6.246, 17.169], [6.702, 1.894, 18.199], [3.052, 3.909, 15.042], [7.006, 8.375, 18.552], [0.559, 1.591, 22.253], [7.249, 1.594, 23.784], [6.65, 7.789, 14.021], [2.043, 6.79, 18.72], [9.824, 10.457, 19.634], [3.879, 3.048, 19.69], [1.994, 8.593, 23.784], [2.072, 2.815, 18.532], [6.918, 6.844, 21.974], [1.671, 10.342, 21.968], [5.37, 7.239, 15.384], [9.074, 4.363, 15.386], [5.472, 1.652, 20.09], [9.687, 5.097, 23.73], [9.322, 3.277, 19.647], [9.689, 8.593, 23.725], [8.395, 6.843, 23.358], [4.389, 3.35, 21.779], [9.642, 6.846, 21.769], [7.247, 5.094, 23.787], [3.14, 3.341, 23.363], [8.395, 10.343, 23.354], [5.806, 1.594, 22.262], [9.645, 10.345, 21.769], [3.141, 10.341, 23.36], [0.456, 1.792, 20.105], [8.62, 6.114, 16.296], [6.072, 10.371, 18.394], [3.857, 6.698, 19.746], [3.141, 6.841, 23.363], [5.807, 8.595, 22.262], [4.46, 10.261, 19.713], [1.021, 0.381, 18.391], [7.805, 6.54, 18.196], [1.295, 4.82, 18.443], [8.722, 7.65, 15.124], [7.796, 8.421, 14.436], [5.004, 10.113, 16.533], [2.93, 1.638, 14.504], [9.654, 2.709, 15.962], [1.172, 6.768, 16.625], [5.639, 1.303, 16.351], [0.208, 0.719, 12.112], [10.194, 3.499, 17.819], [3.835, 6.112, 14.895], [8.482, 0.484, 13.93], [1.628, 1.532, 19.128], [2.961, 5.224, 15.376], [4.372, 9.06, 15.166], [7.994, 9.768, 14.282], [6.576, 5.68, 16.153], [2.89, 1.179, 19.831], [6.353, 8.624, 16.656], [1.974, 5.607, 16.308], [3.558, 9.988, 17.776], [2.32, 2.748, 15.057], [8.668, 9.313, 18.565]]}, "structure_after_r2SCAN": {"cell_angstrom": [10.5, 10.5, 29.0], "elements": "O Si O O Si Si O O O O O Si O Si O Si O O Si O O O O Si Si O Si O Si O Si O O O Si Si O O Si O O O Si O Si O Si Si Si O O O Si Si O O O Si O O O O O O O Si O O O O O O O O O Hf Hf O O O O O O O O Hf O O O O O O O Hf O O O O O O Hf Hf O O O O Hf O Hf Hf O O O Hf Hf O O O O Hf O O O Hf O Hf O O O Hf Hf Hf O Hf O Hf O Hf Hf Hf Hf O O Hf O B Nb O Nb B O O O O B B B O O O O O O O B O", "tags": "1000001100100110001011011011110010101011100100010011000011100010000010102122111222221221122212122111122111111221111212211121222222222211112211111111111111111111111111", "positions_angstrom": [[8.36, 9.508, 9.634], [5.124, 1.172, 6.235], [5.323, 3.706, 8.573], [8.865, 1.651, 5.938], [7.66, 2.62, 6.456], [10.136, 1.412, 6.908], [0.374, 8.986, 19.943], [3.98, 0.391, 10.315], [8.237, 4.099, 6.204], [4.528, 6.225, 8.579], [0.283, 8.582, 12.23], [8.641, 9.618, 8.065], [7.549, 8.554, 5.213], [3.25, 1.245, 12.983], [2.897, 2.485, 11.998], [0.167, 6.698, 8.599], [8.772, 8.165, 7.362], [3.753, 8.69, 9.04], [2.946, 10.034, 9.424], [9.89, 0.076, 7.786], [1.29, 2.614, 9.99], [4.838, 0.995, 12.675], [0.75, 8.021, 7.802], [9.781, 7.474, 11.565], [1.132, 9.944, 11.856], [2.434, 0.303, 8.098], [7.254, 8.77, 10.568], [8.223, 7.956, 11.596], [2.289, 3.5, 10.918], [3.322, 4.28, 9.967], [5.025, 7.752, 8.623], [9.002, 6.321, 5.394], [6.104, 1.792, 10.316], [10.246, 2.674, 7.936], [9.442, 1.724, 11.904], [6.013, 2.256, 8.77], [8.189, 1.008, 12.639], [3.163, 4.462, 7.175], [10.256, 2.876, 9.526], [1.414, 4.593, 11.755], [6.292, 9.833, 11.292], [3.552, 1.296, 5.854], [1.809, 5.321, 6.873], [2.445, 10.34, 12.732], [9.44, 5.14, 6.422], [1.423, 5.681, 8.426], [2.34, 0.419, 6.489], [10.292, 4.582, 11.709], [8.935, 7.883, 5.754], [7.305, 10.165, 7.34], [1.631, 9.74, 10.326], [9.74, 3.243, 12.479], [4.047, 4.688, 8.567], [1.264, 8.144, 6.253], [5.156, 1.198, 7.872], [0.493, 4.634, 6.153], [6.262, 7.842, 9.682], [5.338, 0.624, 11.17], [9.867, 4.349, 10.136], [9.471, 5.82, 7.9], [0.996, 1.225, 6.083], [10.416, 8.448, 5.35], [9.797, 6.008, 12.297], [2.024, 6.709, 6.007], [6.22, 2.295, 5.744], [6.49, 9.203, 6.292], [7.465, 2.416, 8.061], [5.609, 8.139, 7.147], [10.276, 7.198, 10.053], [2.268, 9.375, 5.966], [9.253, 1.854, 10.295], [5.518, 10.246, 5.557], [4.324, 5.242, 23.681], [0.07, 4.98, 19.994], [6.808, 10.491, 21.913], [8.283, 3.491, 23.3], [6.063, 5.281, 18.139], [1.018, 2.752, 15.554], [1.349, 8.177, 16.503], [1.559, 3.488, 21.914], [4.326, 8.74, 23.677], [6.806, 3.492, 21.918], [9.531, 3.5, 21.713], [4.327, 1.741, 23.678], [3.077, 8.815, 19.838], [5.694, 5.242, 22.208], [4.284, 10.493, 21.72], [5.025, 3.474, 18.04], [7.491, 3.943, 18.722], [1.559, 6.988, 21.916], [1.884, 1.736, 23.728], [9.578, 1.743, 23.666], [5.406, 5.406, 20.043], [0.445, 5.238, 22.199], [9.23, 1.348, 14.691], [7.138, 8.742, 23.729], [1.883, 5.236, 23.729], [8.245, 1.599, 19.576], [5.627, 8.678, 20.079], [4.826, 6.943, 17.963], [1.685, 8.98, 18.367], [0.448, 8.737, 22.197], [4.28, 6.993, 21.722], [2.885, 4.982, 19.676], [8.236, 1.983, 16.976], [10.387, 6.355, 17.114], [6.626, 2.01, 18.16], [2.988, 4.006, 15.021], [6.896, 8.491, 18.5], [0.449, 1.737, 22.196], [7.139, 1.74, 23.728], [6.555, 7.906, 13.979], [1.95, 6.935, 18.656], [9.714, 10.604, 19.575], [3.782, 3.193, 19.634], [1.884, 8.739, 23.728], [1.986, 2.959, 18.486], [6.808, 6.991, 21.918], [1.561, 10.488, 21.911], [5.27, 7.361, 15.335], [8.954, 4.366, 15.409], [5.37, 1.79, 20.035], [9.577, 5.243, 23.674], [9.215, 3.412, 19.606], [9.579, 8.739, 23.669], [8.284, 6.989, 23.301], [4.279, 3.496, 21.723], [9.531, 6.992, 21.712], [7.137, 5.241, 23.731], [3.029, 3.487, 23.307], [8.285, 10.489, 23.298], [5.696, 1.74, 22.206], [9.534, 10.492, 21.712], [3.031, 10.487, 23.304], [0.362, 1.937, 20.049], [8.523, 6.158, 16.252], [5.962, 10.499, 18.339], [3.759, 6.854, 19.685], [3.031, 6.987, 23.307], [5.697, 8.741, 22.206], [4.346, 10.398, 19.654], [0.908, 0.539, 18.319], [7.696, 6.661, 18.13], [1.196, 4.96, 18.415], [8.644, 7.645, 15.035], [7.735, 8.472, 14.388], [4.931, 10.256, 16.474], [2.9, 1.719, 14.498], [9.616, 2.745, 15.972], [1.066, 6.878, 16.569], [5.608, 1.435, 16.292], [0.19, 0.726, 12.108], [10.118, 3.624, 17.797], [3.729, 6.231, 14.859], [8.454, 0.527, 13.917], [1.526, 1.678, 19.078], [2.866, 5.329, 15.338], [4.299, 9.207, 15.109], [7.994, 9.813, 14.302], [6.477, 5.797, 16.091], [2.786, 1.315, 19.782], [6.257, 8.747, 16.603], [1.864, 5.712, 16.252], [3.465, 10.12, 17.712], [2.276, 2.83, 15.04], [8.532, 9.459, 18.54]]}, "run_times": ["melt and quench of 2 cells with the learned potential PET-MAD, 64 runs (166 atoms): 2,622 to 7,358 s each on 4 vCPUs (AMD EPYC, Intel Xeon).", "r²SCAN relaxation, 128 runs (166 atoms): 108 to 1,376 s each on 16 vCPUs (AMD EPYC, Intel Xeon).", "HSE06 single point, 4 runs (166 atoms): 600 to 848 s each on 16 vCPUs (AMD EPYC, Intel Xeon)."]}